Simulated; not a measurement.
{"what": "The passage of one Pd atom through monolayer 1T-HfSe₂ with no defect.", "series": ["Metals through monolayer 1T-HfSe₂ with no defect (the metal changes)", "Pd through openings in monolayer 1T-HfSe₂ (the opening changes)", "Pd through sheets with no defect (the sheet changes)"], "method": "Plane-wave PAW DFT in our DFT code, with a smooth cutoff about 450 eV, Gaussian smearing of 0.01 eV, a dipole correction and a search for lower electronic states at each minimum and top. Structures, and every value that names no other method, are from r²SCAN+rVV10 on Γ alone, at its own lattice constant. The values of HSE06+rVV10, rev-vdW-DF2, RPBE are single points at those structures, and not their own minima or saddles. HSE06's rVV10 has our DFT code's own fitted damping. RPBE has no dispersion. Each value under energies includes the change that r²SCAN+rVV10 gave on a Γ-centred 3×3 k-mesh. The periodic cell is neutral, with one guest, and the sheet free-standing, with no substrate, metal film or field. Energies are static, with no zero-point or thermal terms, and with collinear spin and no spin–orbit coupling.", "search": "The learned potential PET-MAD-S 1.6 proposed the structures: it dropped the atom on up to ten spots of each face (or of one, where they're alike) and put it at 16 random places in the sheet, all within 2.5 Å of the cell's middle, and relaxed 9 ways through, of which 2 had their minima relaxed in DFT. The minima and tops given here were then relaxed in r²SCAN+rVV10, with every atom free and the cell fixed, the tops by a climbing elastic band. The atom was also dropped on any of the usual sites that those lacked in r²SCAN+rVV10 itself. The path is the lowest over all those hops, which may be joined through copies by symmetry. Hops that looked far lower than the highest weren't climbed. No path was tried on which the atom stays behind in place of one of the sheet's, so a lower route may exist.", "lab_check": "The barriers are unchecked, as we found no measured one for a metal's passage through a known opening. Against related measurements, mostly on supported sheets or bulk crystals, r²SCAN+rVV10 missed two of our marks. Taking a top under the free atom's energy plus 0.3 eV as passable, it gave 4 of 5 reported outcomes (3 of them inferred with DFT's help), but not the only one that was blocked, Au at bilayer silica. For K on graphene it gave a binding 46% (0.46 eV) stronger, and a height just over 7% lower, than those on graphite, against marks of 25% and 7%. It met our marks on 6 bond lengths in graphene's holes (1.2% off on average; 4 are EXAFS fits of N-doped carbon powders) and on adatoms' sites and magnetism (5 of 6 right, but not Co's site).", "known_errors": "The search can miss a lower path or minimum. A second one, with other random starts and twice the effort, moved 5 of 58 random cases' barriers by over 0.1 eV: one down by 0.4 eV (53%), and four up by 8 to 14%. Another learned potential led DFT to a barrier over 0.1 eV lower in 2 of 27 (by 4 to 5%), and to such a deeper minimum in 1 of 28 (by 7% of its binding). Cells about twice as large moved 10 barriers by 0.05 eV on average (1.5% of their mean, but 45% of the smallest), and their binding energies by up to 7%, though the cases that depend most on the k-mesh weren't among them. In 4 cases VASP, on the same structures, differed by up to 0.02 eV in the barrier (at most 8%) and up to 0.13 eV in the binding energy (29% of that one).", "definitions": "A minimum counts if the guest has pulled none of the sheet's atoms from its place, or else only where no other was found. A landing is the lowest such one that an atom dropped from that side relaxed into, which can lie within the sheet, or at which the proposed paths stopped at over 2.1 Å from the middle on that side, if the way from there has the same top. A barrier is the path's top over that landing, so it leaves out the energy to get away again afterwards. The binding energy is the free atom's and the empty sheet's, less that of the deepest minimum that counts, which needn't lie on the path. A height is over the sheet's middle plane, as that lies about the atom. The solid metal is fcc Pd.", "doubts": ["Some of these results are doubtful; see the notes after them."], "empty_sheet": {"cell": "Hf16Se32", "unstrained_lattice_constant_A": 3.755, "faces_are_alike": true, "widest_straight_channel_radius_to_the_nuclei_A": 1.24, "cell_moment_muB": {"r²SCAN+rVV10": 0.0, "HSE06+rVV10": 0.0, "rev-vdW-DF2": 0.0, "RPBE": 0.0}, "highest_filled_and_lowest_empty_level_from_the_upper_vacuum_eV": {"r²SCAN+rVV10": [-5.88, -4.96], "HSE06+rVV10": [-6.13, -4.84]}}, "free_atom_moment_muB": {"r²SCAN+rVV10": 0.0, "HSE06+rVV10": 0.0, "rev-vdW-DF2": 0.0, "RPBE": 0.0}, "energies": {"barrier_from_above_eV": {"r²SCAN+rVV10": 2.02, "HSE06+rVV10": 2.17, "rev-vdW-DF2": 1.73, "RPBE": 1.85}, "binding_energy_eV": {"r²SCAN+rVV10": 3.61, "HSE06+rVV10": 3.25, "rev-vdW-DF2": 3.37, "RPBE": 2.47}, "top_over_the_free_atom_eV": {"r²SCAN+rVV10": -1.6, "HSE06+rVV10": -1.07, "rev-vdW-DF2": -1.63, "RPBE": -0.62}, "deepest_minimum_over_the_solid_metal_eV": {"r²SCAN+rVV10": 0.83}, "top_over_the_solid_metal_eV": {"r²SCAN+rVV10": 2.84}}, "agreement": {"barrier_from_above": "The 4 functionals span 0.44 eV (22% of r²SCAN+rVV10's value), and agree on the sign.", "binding_energy": "The 4 functionals span 1.14 eV (32% of r²SCAN+rVV10's value), and agree on the sign.", "top_over_the_free_atom": "The 4 functionals span 1.01 eV (63% of r²SCAN+rVV10's value), and agree on the sign."}, "rates": {"about": "log₁₀ of the passages a second of an atom at the upper landing, by Arrhenius's law with an assumed, and not calculated, attempt frequency of 10¹³ per second. It leaves out getting away on the far side, and the atom's leaving by easier ways.", "at_100_C": {"r²SCAN+rVV10": -14.3, "HSE06+rVV10": -16.3, "rev-vdW-DF2": -10.4, "RPBE": -12.0, "spread_in_decades": 5.9}, "at_400_C": {"r²SCAN+rVV10": -2.1, "HSE06+rVV10": -3.2, "rev-vdW-DF2": 0.0, "RPBE": -0.9, "spread_in_decades": 3.3}}, "landing_from_above": {"height_A": 2.0, "nearest_neighbours_A": {"Se": [2.44, 2.44, 2.44], "Hf": [2.9, 2.9, 2.91]}, "guest_hirshfeld_moment_muB": 0.0, "guest_bader_charge_e": -0.15, "largest_move_of_a_sheet_atom_A": 0.26, "cell_moment_muB": {"r²SCAN+rVV10": 0.0, "HSE06+rVV10": 0.0, "rev-vdW-DF2": 0.0, "RPBE": 0.0}, "highest_filled_and_lowest_empty_level_from_the_upper_vacuum_eV": {"r²SCAN+rVV10": [-5.64, -4.86], "HSE06+rVV10": [-5.92, -4.76]}}, "top_of_the_path": {"height_A": 0.11, "nearest_neighbours_A": {"Se": [2.45, 2.54], "Hf": [2.5, 2.52, 2.89, 3.27]}, "guest_hirshfeld_moment_muB": 0.0, "guest_bader_charge_e": -0.37, "sheet_bonds_opened": ["Hf–Se from 2.67 to 4.41 Å", "Hf–Se from 2.67 to 3.94 Å"], "largest_move_of_a_sheet_atom_A": 0.94, "cell_moment_muB": {"r²SCAN+rVV10": 0.0, "HSE06+rVV10": 0.0, "rev-vdW-DF2": 0.0, "RPBE": 0.0}, "highest_filled_and_lowest_empty_level_from_the_upper_vacuum_eV": {"r²SCAN+rVV10": [-5.97, -4.95], "HSE06+rVV10": [-6.23, -4.84]}, "energy_of_bending_the_sheet_alone_eV": 2.2}, "path": {"about": "From above to below, in r²SCAN+rVV10, without the finer mesh. Energies count from the landing from above, and the images' include the smearing's entropy.", "steps": [{"minimum_eV": 0.0, "height_A": 2.0, "nearest_neighbours_A": {"Se": [2.44, 2.44, 2.44], "Hf": [2.9, 2.9, 2.91]}}, {"hop": "climbed", "top_eV": 1.59, "images_height_A": [2.0, 1.76, 2.08, 1.79, 0.94, 0.11, -0.87, -1.6, -2.0], "images_eV": [0.0, 0.35, 0.56, 0.34, 0.76, 1.59, 0.8, 0.43, 0.0], "images_cell_moment_muB": [0, 0, 0, 0, 0, 0, 0, 0, 0], "its_dips_relaxed": [{"minimum_eV": 0.0, "height_A": 2.0, "nearest_neighbours_A": {"Se": [2.44, 2.44, 2.45], "Hf": [2.9, 2.9, 2.91]}}]}, {"minimum_eV": 0.0, "height_A": -2.0, "nearest_neighbours_A": {"Se": [2.44, 2.44, 2.44], "Hf": [2.9, 2.9, 2.91]}}], "higher_paths_tops_eV": [1.67]}, "structures": {"about": "Cartesian positions in Å, from r²SCAN+rVV10, of the guest and of 24 of the sheet's atoms about its way.", "cell": [[15.019, 0.0, 0.0], [-7.51, 13.007, 0.0], [0.0, 0.0, 17.0]], "empty": ["Hf -0.94 1.63 0.00", "Se 0.94 0.54 1.56", "Se -0.94 -0.54 -1.55", "Se -0.94 3.79 1.56", "Se -2.82 2.71 -1.56", "Hf 2.82 -4.88 0.00", "Hf 0.94 -1.63 0.00", "Se 2.82 -2.71 1.55", "Se 0.94 -3.79 -1.56", "Hf 2.81 1.63 0.00", "Se 4.69 0.54 1.56", "Se 2.82 -0.54 -1.56", "Hf 0.94 4.88 0.00", "Se 2.82 3.79 1.55", "Se 0.94 2.71 -1.56", "Hf 4.69 -1.62 0.00", "Se 4.69 -3.79 -1.56", "Se 4.69 2.71 -1.56", "Se -2.82 0.54 1.56", "Se -4.69 -0.54 -1.56", "Hf -0.94 -4.88 0.00", "Hf -2.82 -1.62 0.00", "Se -0.94 -2.71 1.56", "Se -2.82 -3.79 -1.55"], "landing_from_above": ["Pd -0.94 -0.54 2.12", "Hf -0.94 1.61 0.16", "Se 1.14 0.66 1.66", "Se -0.94 -0.54 -1.44", "Se -0.94 3.83 1.61", "Se -2.74 2.70 -1.52", "Hf 2.81 -4.88 0.00", "Hf 0.91 -1.62 0.16", "Se 2.85 -2.73 1.61", "Se 0.96 -3.72 -1.52", "Hf 2.83 1.63 -0.11", "Se 4.72 0.57 1.50", "Se 2.77 -0.59 -1.52", "Hf 0.94 4.88 0.01", "Se 2.86 3.80 1.50", "Se 0.87 2.69 -1.52", "Hf 4.69 -1.62 0.00", "Se 4.70 -3.80 -1.54", "Se 4.69 2.71 -1.65", "Se -3.02 0.66 1.66", "Se -4.64 -0.59 -1.52", "Hf -0.95 -4.91 -0.11", "Hf -2.79 -1.61 0.17", "Se -0.94 -2.94 1.66", "Se -2.84 -3.73 -1.52"], "top_of_the_path": ["Pd 1.64 -0.01 0.15", "Hf -0.73 1.64 0.32", "Se 0.91 1.06 2.23", "Se -0.94 -0.40 -1.56", "Se -0.98 3.95 1.72", "Se -2.70 2.66 -1.43", "Hf 2.88 -5.06 -0.19", "Hf 0.83 -2.19 -0.75", "Se 2.61 -2.78 1.20", "Se 0.90 -4.31 -2.03", "Hf 2.92 2.09 0.69", "Se 4.72 0.41 1.62", "Se 2.77 -0.82 -1.98", "Hf 0.88 5.04 0.15", "Se 2.89 4.26 1.94", "Se 1.10 2.78 -1.21", "Hf 4.48 -1.58 -0.22", "Se 4.72 -3.86 -1.70", "Se 4.55 2.72 -1.27", "Se -2.80 0.44 1.59", "Se -4.70 -0.52 -1.59", "Hf -1.00 -5.01 -0.15", "Hf -2.80 -1.61 -0.09", "Se -0.80 -2.78 1.24", "Se -2.85 -3.81 -1.66"]}, "notes_on_the_results": {"doubts": ["The finer k-mesh moved r²SCAN+rVV10's barrier from 1.60 to 2.02 eV, so it probably depends on the cell's size too."]}, "run_times": ["relaxation with r²SCAN+rVV10 in our DFT code (3 atoms): 8 s on 8 vCPUs (AMD EPYC).", "starting structures, relaxed by the learned potential PET-MAD-S 1.6 (48 atoms): 27 s on 4 vCPUs (AMD EPYC).", "r²SCAN+rVV10 relaxations in our DFT code, with searches for lower electronic states, 7 runs (48 to 49 atoms): 54 to 174 s each on 16 vCPUs (AMD EPYC).", "a search for resting places and paths, by the learned potential PET-MAD-S 1.6 (49 atoms): 650 s on 8 vCPUs (AMD EPYC).", "r²SCAN+rVV10 climbing elastic band in our DFT code, with a search for lower electronic states at its top, 2 runs (49 atoms): 457 to 459 s each on 16 vCPUs (AMD EPYC, Intel Xeon).", "single points in our DFT code, with searches for lower electronic states, by r²SCAN+rVV10, rev-vdW-DF2, RPBE, 4 runs (1 to 49 atoms): 143 to 573 s each on 16 vCPUs (AMD EPYC).", "HSE06+rVV10 single point in our DFT code, started from r²SCAN+rVV10's, with searches for lower electronic states, 4 runs (1 to 49 atoms): 25 to 27 s each on one H200.", "single points in our DFT code, with searches for lower electronic states, by r²SCAN+rVV10 (48 atoms): 58 s on 16 vCPUs (AMD EPYC).", "r²SCAN+rVV10 relaxation of the solid metal in our DFT code (1 atoms): 8 s on 8 vCPUs (AMD EPYC)."]}